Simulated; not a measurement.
{"formula": "Tl2GeIBrCl2", "space_group": "I4mm", "property": "relaxed structure and formation energy", "method": {"name": "r²SCAN+rVV10", "program": "our DFT code"}, "notes": ["A learned potential took the relaxation's first steps, and DFT finished it. No distortion of lower symmetry was looked for, except any that an order of spins or orbitals brings, so the crystal may be unstable against one.", "The values with spin–orbit coupling rest on a further run, with no atom moved. All the others leave it out. In our tests on six compounds, our DFT code and VASP differed by 0.01 eV per atom on average in the coupling's effect on the formation energy.", "The hull is built from a list of measured and predicted phases of these elements, in the same method. Most of those were relaxed by a learned potential and then loosely by DFT, which in a few left the potential's cell as it was.", "Without spin–orbit coupling, which lowers free atoms of Tl, Pb, Bi and Po, the cohesive energy is too high.", "A label such as Tl1 counts that element's sites, in the structure's order.", "Our list of phases has no other structure of this formula, so none was compared.", "Without spin–orbit coupling, the gap in r²SCAN+rVV10 of a halide of Tl or Pb is typically about 10% too narrow."], "structure": {"cell": {"a": 5.133, "c": 17.015}, "sites": [["Tl", "2a", 0, 0, 0], ["Tl", "2a", 0, 0, 0.2701], ["Ge", "2a", 0, 0, 0.6232], ["I", "2a", 0, 0, 0.804], ["Br", "2a", 0, 0, 0.4641], ["Cl", "4b", 0, 0.5, 0.1274]], "relaxed_in": "r²SCAN+rVV10", "before_relaxation": {"source": "a calculated one from the Open Quantum Materials Database", "space_group": "I4mm", "cell": {"a": 5.219, "c": 17.37}, "sites": [["Tl", "2a", 0, 0, 0], ["Tl", "2a", 0, 0, 0.2756], ["Ge", "2a", 0, 0, 0.6271], ["I", "2a", 0, 0, 0.8056], ["Br", "2a", 0, 0, 0.4693], ["Cl", "4b", 0, 0.5, 0.1327]]}}, "values": {"formation_energy_eV_per_atom": -0.883, "energy_above_hull_meV_per_atom": 30, "cohesive_energy_eV_per_atom": 2.93, "band_gap_eV": 1.51, "gap_is_direct": true, "least_direct_gap_eV": 1.51, "density_g_per_cm3": 5.62, "volume_Å3_per_atom": 32.02, "magnetic_order": "none", "formation_energy_with_spin_orbit_eV_per_atom": -0.829, "band_gap_with_spin_orbit_eV": 1.46, "least_direct_gap_with_spin_orbit_eV": 1.46, "dimensions_of_bonding": 3, "is_polar": true, "nearest_neighbours_Å": {"Ge–Cl": 2.57, "Ge–Br": 2.71, "Ge–I": 3.08, "Tl–Br": 3.3, "Tl–I": 3.34}, "neighbours": {"Tl1": "1 I at 3.34 Å and 4 Cl at 3.36 Å", "Tl2": "1 Br at 3.30 Å and 4 I at 3.67 Å", "Ge": "4 Cl at 2.57 Å, 1 Br at 2.71 Å and 1 I at 3.08 Å [GeCl₄BrI octahedron]", "I": "1 Ge at 3.08 Å and 5 Tl (1 at 3.34 and 4 at 3.67 Å)", "Br": "1 Ge at 2.71 Å and 1 Tl at 3.30 Å (Ge–Br–Tl 180°)", "Cl": "2 Ge at 2.57 Å (177° apart) and 2 Tl at 3.36 Å"}, "lowest_mixture_of_other_formulas": [{"formula": "TlGeCl3", "space_group": "P2_1/m", "share_of_atoms": 0.476, "formation_energy_eV_per_atom": -1.101, "structure_is_from": "Alexandria"}, {"formula": "Tl4GeI6", "space_group": "P4/mnc", "share_of_atoms": 0.262, "formation_energy_eV_per_atom": -0.622, "structure_is_from": "the Materials Project"}, {"formula": "TlBr", "space_group": "Pm-3m", "share_of_atoms": 0.143, "formation_energy_eV_per_atom": -0.954, "structure_is_from": "the Materials Project"}, {"formula": "TlGeBr3", "space_group": "P2_12_12_1", "share_of_atoms": 0.119, "formation_energy_eV_per_atom": -0.75, "structure_is_by_analogy": true}], "energy_above_that_mixture_meV_per_atom": 30}, "notes_on_the_results": {"notes": ["Through its 1 I and 4 Cl, Tl1 shares edges with 4 Ge, and corners with 8 Tl (Tl–Cl/I–Tl 99 to 100°) and 1 Ge. Through its 4 I and 1 Br, Tl2 shares edges with 4 Tl, and corners with 8 Tl (Tl–I–Tl 99 to 162°) and 5 Ge. Through its 1 I, 1 Br and 4 Cl, Ge shares edges with 4 Tl, and corners with 6 Tl and 4 Ge (Ge–Cl–Ge 177°).", "The formation energy is relative to hcp Tl, diamond Ge, solid I₂, solid Br₂ and Cl₂ molecules.", "No moments survive from a start with parallel spins.", "The band gap is direct, at the zone-boundary point k = (0.5, 0.5, 0). Here k is in the reciprocal axes of the conventional cell."], "on_the_method": {"known_error": "On compounds with a large volume per atom in our tests, it missed measured formation enthalpies by 0.06 eV per atom and volumes by 1.7% on average. Its competing phases and elements may have used any of our builds. Put on one zero, their energies agreed within 0.13 meV per atom in nine of ten, but about one magnetic run in fifty ended in another state."}}, "run_times": {"relaxation_and_ground_state": ["The learned potential PET-MAD, first guess at the structure, which DFT may not use (7 atoms): 11 s on 4 vCPUs (AMD EPYC).", "Our DFT code, r²SCAN+rVV10 single point, 2 runs (7 atoms): 18 s (32 k-points) and 24 s (75 k-points, spin-polarised) on 4 vCPUs (Intel Xeon).", "Our DFT code, r²SCAN+rVV10 relaxation (7 atoms, 75 k-points, 8 steps): 26 s on 4 vCPUs (Intel Xeon).", "Our DFT code, r²SCAN+rVV10 relaxation (7 atoms, 200 k-points, 5 steps): 11 s on 16 vCPUs (Intel Xeon).", "Our DFT code, r²SCAN+rVV10 single point with band energies, 4 runs (7 atoms, 75 k-points): from 9 s (bands at 7 k-points) to 25 s (bands at 50 k-points) on 4 vCPUs (Intel Xeon), summing to 59 s.", "Our DFT code, r²SCAN+rVV10+SOC single point with band energies (7 atoms, 32 k-points, bands at 7 k-points): 34 s on 4 vCPUs (Intel Xeon).", "Together these used 14 vCPU-minutes."]}}